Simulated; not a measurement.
{"formula": "BiCu3O4", "space_group": "Pm-3n", "property": "orbital make-up of the electronic states", "method": {"name": "r²SCAN+U (U = 3 eV on Cu), with Löwdin's projections of the states", "program": "our DFT code", "known_error": "In our tests on eleven compounds of Cr to Ni, VASP's U, which acts on other orbitals than our DFT code's, gave the d states 1 to 9 points more of the valence edge, in one made the lowest empty state another band's, and moved the d states' centre up by up to 0.4 eV and the anion's p down by up to 0.6 in the five where those were compared, while another choice of orbitals often changes a share by 10 to 60% of itself."}, "notes": ["Our DFT code projects the states on free atoms' orbitals, made orthogonal by Löwdin's method, and our own script averages over energy, so counts and shares are approximate.", "A shell's centre is the mean energy of the middle 80% of its filled states, over all its element's atoms, and its marks are the means around their 10% and 90% points. Its count includes its share of the bonds, so a formally empty shell has one too.", "What a shell has below the lowest energy that is counted, as in the 2s bands of N, O and F, is left out, so its count can be short.", "Energies are from the Fermi level, and states are counted down to −12 eV, or −17 for Bi 6s. A shell may have gaps between its marks, so its centre is a mean and needn't be a level. Weight in a distant band can pull a mark far out, and the centre too.", "The U lowers the filled states of the shell that it acts on and raises the empty ones, so these figures depend on its size.", "Densities of states are of both spins, and are converged to about 5%, except beside narrow peaks and in dips. Those at the Fermi level are averaged over about 0.1 eV, so beside a steep edge they take in its tail.", "The rest of the states lies in shells that aren't named, such as most elements' outer s, or in no orbital, as between the atoms. Most metals' empty p shells aren't projected on, so their neighbours' counts and shares take in part of that weight.", "These states are calculated without spin–orbit coupling, which would split Bi 6p.", "The remaining notes are on the crystal's structure and ground state.", "r²SCAN+U can choose the wrong magnetic order, or give one to a crystal that really has none."], "caution": "The crystal's structure or ground state is in some doubt; see the notes after the results.", "values": {"filled_shells": {"Bi 6s": {"electrons_per_atom": 1.8, "centre_eV": -9.61, "lower_mark_eV": -11.9, "upper_mark_eV": -2.4}, "Bi 6p": {"electrons_per_atom": 1.3, "centre_eV": -5.48, "lower_mark_eV": -7.2, "upper_mark_eV": -2.5}, "Cu 3d": {"electrons_per_atom": 9.4, "centre_eV": -4.07, "lower_mark_eV": -6.0, "upper_mark_eV": -2.4}, "O 2p": {"electrons_per_atom": 5.1, "centre_eV": -4.46, "lower_mark_eV": -6.9, "upper_mark_eV": -1.8}}, "states_at_the_fermi_level_per_eV_per_atom": 0.23, "mean_states_per_eV_per_atom_in_ranges_from_the_fermi_level": {"−1.5 to 0 eV": 0.26, "−0.3 to 0 eV": 0.16, "0 to 0.3 eV": 0.22, "0 to 1.5 eV": 0.17}, "shares_at_the_fermi_level_percent": {"Cu 3d": 63, "O 2p": 27, "Bi 6p": 1, "the rest": 8}, "states_at_the_fermi_level_per_eV_per_atom_of_its_element": {"Bi 6s": 0.002, "Bi 6p": 0.016, "Cu 3d": 0.39, "O 2p": 0.13}}, "structure": {"cell": {"a": 5.711}, "sites": [["Bi", "2a", 0, 0, 0], ["Cu", "6c", 0.25, 0, 0.5], ["O", "8e", 0.25, 0.25, 0.25]], "relaxed_in": "r²SCAN+U (U = 3 eV on Cu)", "starting_structure": "a calculated one from the Alexandria database"}, "ground_state": {"method": "r²SCAN+U", "program": "our DFT code", "energy_above_hull_meV_per_atom": 136, "magnetic_order": "ferromagnetic", "kind_of_order_is_decided_in_this_method": false}, "notes_on_the_results": {"notes": ["Within 1.5 eV of the Fermi level the density of states, per eV and atom and averaged over about 0.1 eV, is highest (0.50) at −1.40 eV. It stays above half of that from −1.98 to −1.18 eV, which reaches beyond those 1.5 eV. Within 1.5 eV of the Fermi level it is lowest (0.005) at the upper end of that range.", "The remaining notes are on the crystal's structure and ground state.", "The magnetic order is undecided, since the lowest states are too close to rank with confidence.", "The electrons with a U may settle in several states, and this is the lowest that a search found in this cell.", "The crystal comes out as a metal with its U, which suits insulators: a U favours moments, and an order of charges or orbitals that would open a gap can be missed."]}, "run_times": {"this_property": ["Our DFT code, r²SCAN+U single point with density of states (16 atoms, 6×6×6 k-mesh, 12×12×12 k-mesh for the density of states, spin-polarised): 33 s on 16 vCPUs (AMD EPYC)."]}}